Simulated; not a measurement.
{"formula": "MgHg2CdTe4", "space_group": "I-42m", "property": "point defect", "of": {"defect": "Li on Cd's site"}, "method": {"name": "r²SCAN+rVV10 supercell at one k-point, searched from several starting structures in PBEsol, corrected for its size, and set against HSE06's band edges", "program": "VASP 6.6.1, with our DFT code for the band edges and the permittivity, and pydefect 0.10.1 for the correction", "known_error": "Twenty-four acceptors' levels were 0.26 eV from measured ones on average, and mostly too deep; formation energies were 0.5 eV off for Schottky and Frenkel pairs, nearly all in halides, and a like calculation of neutral oxygen vacancies was 0.8 eV off."}, "notes": ["Charges from +1 to −1 were calculated, in a supercell of 48 atoms whose images lie 12.2 Å apart. There, at one mean-value k-point, away from Γ, VASP relaxed nine defect structures with PBEsol, and then, with r²SCAN+rVV10, the best at each charge that the defect held. A relaxation stops, often at its first step in the second functional, once it is predicted to gain under 4 meV more in the first or 8 meV in the second, and that gain is counted. One that runs out of steps may have up to 50 meV left. The size correction (after Kumagai and Oba) uses a static permittivity of 13.0 to 15.5 by axis.", "Only the nearest neighbours are listed, so longer bonds may be left out.", "The remaining notes are on the crystal's structure and ground state.", "The ground state's two gaps alone don't show whether spin–orbit coupling has inverted the bands.", "Without spin–orbit coupling, a narrow gap in r²SCAN+rVV10 of a compound of Sb, Te, Hg or Tl can be too wide as well as too narrow.", "With spin–orbit coupling a gap in r²SCAN+rVV10 is usually too narrow, unless the bands are inverted, so it needn't be nearer the real one than the gap without."], "structure": {"cell": {"a": 6.513, "c": 12.954}, "sites": [["Mg", "2a", 0, 0, 0], ["Hg", "4d", 0, 0.5, 0.25], ["Cd", "2b", 0, 0, 0.5], ["Te", "8i", 0.2475, 0.2475, 0.1231]], "relaxed_in": "r²SCAN+rVV10", "starting_structure": "a calculated one from the Alexandria database"}, "values": {"host_band_gap_eV": 1.11, "stable_charges": [0, -1], "transition_levels": [{"charges": "0/-1", "above_valence_band_eV": 0.03, "below_conduction_band_eV": 1.08, "kind": "shallow acceptor"}], "formation_energy_with_fermi_level_at_valence_band_top_eV": {"+1": 0.87, "0": 0.85, "-1": 0.87}, "formation_energy_with_fermi_level_in_mid_gap_eV": 0.32, "growth_for_these_energies": {"favours_the_defect": "most", "chemical_potentials_from_elements_at_0_K_eV": {"Li": -1.72, "Cd": -0.94}, "in_equilibrium_with": ["the phases into which the crystal would decompose, in its place", "solid CdTe from the Materials Project", "solid MgTe from the Materials Project", "solid Li₂Te from the Materials Project", "solid MgTe₂ from the Materials Project"]}}, "ground_state": {"method": "r²SCAN+rVV10", "program": "our DFT code", "energy_above_hull_meV_per_atom": 11, "magnetic_order": "none"}, "notes_on_the_results": {"notes": ["Aligned by the mean electrostatic potential, HSE06's valence-band top lies 0.22 eV below r²SCAN+rVV10's, and its conduction-band bottom 0.18 eV above r²SCAN+rVV10's, whose gap is 0.71 eV with the supercell's settings. These values leave out spin–orbit coupling, which narrows the ground state's gap by 0.24 eV. Unless it is said below, a deep level stays put while those edges move, so its depth changes by that edge's shift.", "The level (0/−1) is shallow: no deeper state of its hole was found by a search that began in PBEsol, and a hydrogen-like model with a calculated band mass of 0.44 free-electron masses binds it by roughly 0.028 eV. No positive state was found to be stable in the gap (though +1 misses by only 0.02 eV).", "At a charge of −1, it has 4 Te at 2.72 Å, where Cd had 4 Te at 2.82 Å.", "At a charge of +1 it or the atoms near it can rearrange, but the best such structure that was found misses being stable by 0.02 eV where it comes nearest: it has 4 Te at 2.61 to 2.78 Å, where Cd had 4 Te at 2.82 Å, and lies 0.6 Å off the site, and 2 Te atoms have moved 0.9 Å off their sites, and two Te have formed a bond of 2.84 Å.", "These energies put the crystal 11 meV per atom above its competing phases of other formulas, which is within the functional's error, so it is taken as level with them, which narrows the chemical potentials' range or fixes them.", "With the Fermi level less than 0.24 eV below the conduction-band bottom its energy is below zero, so it would form until it had pushed the Fermi level back."]}, "run_times": {"this_property": ["Our DFT code, r²SCAN single point, 2 runs (8 atoms): 9 s (32 k-points) and 15 s (147 k-points) on 4 vCPUs (AMD EPYC).", "Our DFT code, r²SCAN single point with band energies, 3 runs (8 atoms, 75 k-points): from 11 s (bands at 3 k-points) to 27 s (bands at 61 k-points) on 4 vCPUs (AMD EPYC), summing to 50 s.", "Our DFT code, HSE06 single point (8 atoms, 75 k-points): 44 s on 16 vCPUs (AMD EPYC).", "Our DFT code, r²SCAN DFPT Γ-point phonons, permittivity and Born charges with their ground state (8 atoms, 147 k-points, further k-points of its own for the field's response): 89 s on 16 vCPUs (AMD EPYC).", "pydefect, finite-size charge corrections, 8 runs: 2 to 3 s each on 4 vCPUs (Intel Xeon), summing to 19 s.", "Its runs, timed or not, include those on the perfect crystal, and any on an element, but not those behind its hull of competing phases."]}}